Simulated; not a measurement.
{"formula": "TlHgAsS3", "space_group": "Cmce", "property": "spin–orbit splittings at the band edges", "method": {"name": "r²SCAN with spin–orbit coupling", "program": "dft", "known_error": "In our tests on 11 semiconductors with no atom heavier than tellurium, r²SCAN's split-off energies were typically 5% under the measured ones (in Carrier and Wei, arXiv:cond-mat/0403409), while its gaps are usually too narrow, and its spin splittings have had only one test against measurement (Sakano et al., arXiv:1205.3005)."}, "notes": ["The bands, and so the gap, were made self-consistent with spin–orbit coupling, with no atom moved.", "The crystal has an inversion, which with time reversal keeps every level twofold, so no band's spins are split.", "Coordinates of k are in the reciprocal axes of the conventional cell.", "The remaining notes are on the crystal's structure and ground state.", "The gap in r²SCAN+rVV10 is typically 20 to 30% too narrow, by our tests."], "caution": "The crystal's structure or ground state is in some doubt; see the notes after the results.", "structure": {"cell": {"a": 8.156, "b": 9.096, "c": 16.223}, "sites": [["Tl", "8f", 0, 0.1627, 0.0498], ["Hg", "8e", 0.25, 0.3313, 0.25], ["As", "8f", 0, 0.0768, 0.3917], ["S", "8f", 0, 0.1403, 0.2591], ["S", "16g", 0.2191, 0.0774, 0.606]], "relaxed_in": "r²SCAN+rVV10", "starting_structure": "a measured one from the Crystallography Open Database"}, "values": {"r²SCAN_gap_without_the_coupling_eV": 1.55, "r²SCAN_gap_with_the_coupling_eV": 1.51, "valence_top_at": "near k = (0, 1, 0.17)", "conduction_bottom_at": "Γ", "valence_spin_splitting_meV": 0, "valence_spin_splitting_coefficient_α_eV_Å": 0, "conduction_spin_splitting_meV": 0, "conduction_spin_splitting_coefficient_α_eV_Å": 0}, "ground_state": {"method": "r²SCAN+rVV10", "program": "dft", "energy_above_hull_meV_per_atom": 1, "magnetic_order": "none"}, "notes_on_the_results": {"notes": ["Without the coupling, neither edge is a threefold level that lies clear of the other bands, so no split-off energy is given.", "The remaining notes are on the crystal's structure and ground state.", "Learned potentials relaxed some other structures of this formula and put them higher, and DFT didn't calculate them, so one may still be lower."]}, "run_times": {"this_property": ["r²SCAN single point (24 atoms, 16 k-points): 20 s on 4 vCPUs (AMD EPYC).", "r²SCAN single point (24 atoms, 64 k-points): 12 s on 16 vCPUs (AMD EPYC).", "r²SCAN single point with band energies, 2 runs (24 atoms, 16 k-points): 13 s (bands at 24 k-points) and 14 s (bands at 41 k-points) on 16 vCPUs (AMD EPYC).", "r²SCAN single point with band energies, 2 runs (24 atoms, 16 k-points, bands at 10 k-points): 29 to 38 s each on 4 vCPUs (AMD EPYC).", "r²SCAN+SOC single point with band energies (24 atoms, 16 k-points, with a search for the band edges over many further k-points): 25 s on 16 vCPUs (AMD EPYC).", "Together these used 23 vCPU-minutes."]}}